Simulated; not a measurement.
{"fragment": "COH", "formula": "CHO", "face": "Rh(111)", "about": "Part of a network of reactions for the thermal atomic layer deposition of Rh on itself. The slab was cut from the crystal at rev-vdW-DF2's lattice (a = 3.811 Å), and is 6.6 Å thick, with its lowest 50% of atoms held. In rev-vdW-DF2's tests of this slab with Cl, CO and an adatom, a finer k-mesh than the energies' moved an energy of adsorption by up to 0.01 eV (0.6%), a wider cell (where the site was the same) by 0.04 eV (2.1%), and more held layers by 0.06 eV (3.0%), where the percentages are of those energies' mean size. The clean slab has no moment in rev-vdW-DF2, but r²SCAN+rVV10 has a magnetic state that is 3 meV an atom lower, which isn't used.", "method": "Plane-wave PAW DFT. rev-vdW-DF2 made the structures and vibrations, from starts that learned potentials proposed, and r²SCAN+rVV10, optB88-vdW and RPBE are single points on those structures. optB88-vdW is close kin to rev-vdW-DF2, so their agreement shows little, and RPBE has no dispersion, so it binds large fragments too weakly. A star marks what is adsorbed. Each fragment is alone in its cell on a clean face, where a film that grows is crowded and rough. Energies are electronic, with no zero-point energy unless they say so. The slab is Rh64, with its lowest 32 atoms held, in a cell of 1.01 nm² by 22.5 Å, with a dipole correction. Its k-mesh is 2×2 shifted for structures and 3×3 shifted for energies, which are extrapolated from a Gaussian smearing of 0.2 eV. Each energy had a search for lower electronic states. rev-vdW-DF2's also tested for a magnet, and the other methods have spin only where it found one. Free molecules and solids were relaxed in rev-vdW-DF2 too, in cells and meshes of their own, and each method has one cutoff for them and the slab. Atoms count as bonded within 1.22 times the sum of their covalent radii plus 0.1 Å, and hollows of different stacking aren't told apart. Wavenumbers are with the slab held still, so by the reduced mass the stretch of a bond to one of its atoms is too low, by up to about half where that atom is much the lighter.", "search": "The learned potential PET-MAD relaxed 40 starts, which were made by docking it at random sites. It then tried 16 changes to the lowest. Another learned potential relaxed 48 more starts. DFT relaxed 2 of the proposed structures.", "known_errors": ["Against 9 binding energies of H, O and small molecules on Ru, Rh and Ir, derived from measurements, the mean absolute error was 0.33 eV (29% of the mean size) in rev-vdW-DF2, 0.49 (43%) in r²SCAN+rVV10, 0.33 (29%) in optB88-vdW and 0.29 (25%) in RPBE. In rev-vdW-DF2, all of them were too strong. RPBE's error is mostly that of NH₃ and two alkanes, which it binds too weakly or not at all. In rev-vdW-DF2, 7 differences between them of over 0.2 eV (0.61 on average) were 25% off, and 100% had the right sign. So rev-vdW-DF2 missed our pass mark (0.2 eV and 25%, with differences under 50% off and 85% right in sign). Trends between faces are barely tested. No measured case had a halogen, a precursor or a large ligand, or was on Mo or a compound.", "A random 75 early fragments were searched again, about three times as hard and from another seed. In rev-vdW-DF2 that found a state over 0.1 eV lower (3% of a mean formation energy) in 6 of them, by at most 0.8 eV. The larger ones among them had had about 50 to 65 starts on PET-MAD, where later ones have 112."], "formation_energy_eV": {"reaction": "CH4(g) + H2O(g) → COH* + 2.5 H2(g)", "rev-vdW-DF2": 0.84, "r²SCAN+rVV10": 0.9, "optB88-vdW": 0.89, "RPBE": 1.49, "range": "0.65 eV, 63% of their mean size (0.06 eV without RPBE)", "signs": "agree"}, "in_rev-vdW-DF2": {"bonded": "C to 3 Rh", "bonds_to_the_slab_Å": {"C1–Rh(s)": [1.98, 1.99, 2.0]}, "own_bonds_Å": {"C1–O2": 1.33, "O2–H3": 0.98}, "bader_charge_e": -0.18, "bader_charges_e": {"C1": 0.32, "O2": -1.08, "H3": 0.58}, "work_function_eV": {"clean": 5.43, "with_it": 5.1}, "d_band_centre_of_the_bonded_atoms_when_clean_eV": -1.77, "largest_move_of_a_slab_atom_Å": 0.1, "wavenumbers_cm-1": "80 157 162 382 434 459 1100 1232 3544", "poses_and_their_eV_above_it_on_the_structures_mesh": [["C to 3 Rh", 0.0], ["C to 3 Rh", 0.1]], "structure_Å": "C1 0.00 0.00 1.27; O2 -0.02 0.02 2.60; H3 0.13 -0.88 2.96; Rh(s) -1.40 -0.81 0.08; Rh(s) 1.38 -0.82 0.08; Rh(s) -0.02 1.58 0.09"}, "run_times": ["a search for a fragment's poses with the learned potential PET-MAD (67 atoms): 101 s on 16 vCPUs (AMD EPYC).", "relaxations with a learned potential, and not DFT (67 atoms): 4 s on one shared H100.", "rev-vdW-DF2 relaxation of a slab, 3 runs (64 to 67 atoms): 27 to 57 s each on 16 vCPUs (AMD EPYC).", "rev-vdW-DF2 single point on a slab, with a search for lower electronic states, 3 runs (64 to 67 atoms): 21 to 254 s each on 16 vCPUs (AMD EPYC).", "r²SCAN+rVV10 single point on a slab, with a search for lower electronic states, 2 runs (64 to 67 atoms): 103 to 161 s each on 16 vCPUs (AMD EPYC).", "optB88-vdW single point on a slab, with a search for lower electronic states, 2 runs (64 to 67 atoms): 43 to 46 s each on 16 vCPUs (AMD EPYC).", "RPBE single point on a slab, with a search for lower electronic states, 2 runs (64 to 67 atoms): 26 to 33 s each on 16 vCPUs (AMD EPYC).", "rev-vdW-DF2 force constants of an adsorbate by finite differences in the DFT code (67 atoms): 196 s on 16 vCPUs (AMD EPYC)."]}